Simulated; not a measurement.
{"material": "amorphous SiO₂/largely crystalline HfO₂ with an oxide layer of 75% Ce and 25% Sr", "family": "dipole layers between amorphous silica and largely crystalline hafnia", "design": {"dopant": "Sr", "codopant": "Ce", "share": 75}, "added_cations_1e14_per_cm2": {"Ce": 5.44, "Sr": 1.81}, "method": "Learned potentials made this structure. NEP89 quenched the two films, and PET-MAD relaxed them, and then, with every mass set to 25 u, melted the middle of the stack at 5000 K, held it at 3200 K for 4.5 ps, cooled it to 1400 K in 9 ps and then to 100 K, and relaxed it. r²SCAN at 500 eV (PAW, Γ point, dipole correction) then relaxed it for up to 12 steps, towards 0.12 eV/Å. Atoms tagged 0 stayed where the potentials put them, and those tagged 2 moved as one body. The undoped stacks' and crystalline oxides' values were calculated beforehand in the DFT code, with the same PAW files. A threshold shift is the vacuum step of a blank, which is the same stack with a layer of HfO₂, less this stack's.", "check_against_measurements": "This method missed its check: for six elements, differences between mean shifts were 0.32 V off, where 0.25 was allowed and predicting no change gives 0.44. That supports a large change's direction, and not its size. The other quantities are unchecked. No measured shift was compared for Ce. Measured with Sr alone, in other stacks: the most negative of five caps of unknown dose (Kirsch et al., Applied Physics Letters, 2008), whose shifts were 0.25 to 0.6 V in size (Sivasubramani et al., VLSI Symposium 2007).", "limits": "There is no silicon channel, gate metal or fixed charge, and the layer was put at the interface by hand. The potentials have no explicit long-range electrostatics. PET-MAD's energies favour large dipoles more than r²SCAN's do, so it probably exaggerates differences between layers. The slab's free faces can set its gap. The melt's height is fixed by an assumed volume for each oxide, which the added thickness mostly repeats.", "note": "This is one small glass. Its step scatters from glass to glass by 0.6 to 1.2 V, depending on the layer, so only the mean of many is a prediction. A state's shares are as the DFT code divides it among the atoms, and another division would give other shares.", "zero_of_the_shifts": "The blank only adds HfO₂ to HfO₂, which should shift nothing, yet its vacuum step lies 0.26 ± 0.05 V from that of the stack with no layer, for an unknown cause. So the zero of these shifts is unsure by about that much, and those from the blank were mostly more negative than the measured ones.", "threshold_shift_of_all_cells_V": {"mean": -0.599, "standard_error": 0.063, "cells": 122, "mean_from_the_stack_with_no_layer": -0.347}, "left_out_of_the_mean_because": "the gap was under 0.2 eV", "r2SCAN": {"vacuum_step_hafnia_less_silica_eV": 0.651, "slab_gap_eV": 0.14, "highest_filled_state_shares": {"O": 0.95, "Si": 0.0, "Hf": 0.04, "Ce": 0.01, "Sr": 0.0}, "lowest_empty_state_shares": {"O": 0.03, "Si": 0.0, "Hf": 0.0, "Ce": 0.97, "Sr": 0.0}, "threshold_shift_V": -2.574, "largest_force_left_eV_per_angstrom": 0.102, "dopants": {"Ce": {"effective_coordination_number": 4.51, "oxygen_bond_angstrom": 2.188, "share_of_its_oxygens_on_Si": 0.44, "share_of_its_oxygens_on_Hf": 0.59}, "Sr": {"effective_coordination_number": 5.35, "oxygen_bond_angstrom": 2.544, "share_of_its_oxygens_on_Si": 0.67, "share_of_its_oxygens_on_Hf": 0.67}}, "Si_O_Si_bridges": 39, "oxygens_on_one_Si": 18, "O_O_bonds": 0}, "structure_from_the_learned_potentials": {"cell_angstrom": [10.5, 10.5, 29.0], "elements": "O O O O O Si O Si O O O O Si O Si O Si O Si O O O O Si O Si Si Si O Si O O O Si O Si Si O Si Si O O Si O O Si O Si O O O O O O O Si Si O O O O Si O O O O O O Si O O Si O O O O Hf O Hf Hf Hf Hf O O O O O O O Hf O O O O O O Hf O Hf Hf O O O O O O Hf O O O O Hf O Hf O O O Hf O Hf O O O O Hf O O O O O Hf Hf Hf O O Hf Hf O O Hf O Hf Hf Hf O O O O Ce O Ce Sr O Sr Ce O Ce O O Ce Ce O O O O O", "tags": "1110100010101001100111111110100100011111110100100011001110100000010000101121112222212122212111212212111121221121212122222211221222121111121121121111111111111111111111", "positions_angstrom": [[6.212, 1.505, 10.004], [2.526, 7.332, 9.421], [5.635, 5.614, 20.187], [7.817, 4.798, 7.872], [10.482, 3.811, 12.17], [1.522, 1.25, 6.122], [5.402, 3.393, 7.615], [4.64, 0.647, 6.253], [6.468, 8.565, 11.979], [2.52, 8.545, 5.302], [2.253, 5.887, 11.471], [1.077, 5.396, 6.602], [5.908, 0.182, 9.088], [9.558, 6.74, 7.834], [8.636, 4.002, 6.716], [9.348, 0.973, 8.782], [3.364, 6.22, 10.377], [3.071, 0.876, 6.008], [10.462, 2.067, 8.475], [3.915, 4.85, 9.611], [0.874, 0.296, 17.935], [7.755, 6.629, 9.842], [3.792, 9.166, 12.012], [9.925, 4.589, 13.576], [6.699, 3.663, 14.727], [1.61, 0.462, 13.986], [5.078, 8.612, 11.211], [1.106, 8.886, 6.019], [4.095, 7.073, 14.563], [4.436, 5.568, 5.62], [0.708, 10.421, 5.559], [0.414, 2.756, 9.859], [4.964, 9.688, 5.619], [10.241, 6.297, 6.414], [1.336, 2.779, 5.516], [7.373, 1.801, 11.107], [6.052, 3.408, 13.288], [7.333, 9.98, 8.746], [2.402, 9.812, 11.48], [8.704, 10.252, 9.584], [4.731, 7.03, 10.834], [9.762, 5.066, 9.819], [2.011, 4.146, 6.148], [9.717, 9.061, 9.786], [1.316, 8.785, 7.646], [4.153, 4.334, 8.1], [8.288, 0.411, 11.088], [5.995, 3.208, 6.091], [0.04, 7.7, 5.636], [4.352, 5.691, 7.241], [8.582, 5.21, 13.047], [6.032, 7.818, 16.54], [7.597, 3.036, 5.985], [9.241, 5.176, 5.747], [2.462, 9.876, 9.787], [9.848, 3.666, 10.691], [5.481, 6.827, 15.344], [9.753, 3.099, 7.457], [6.84, 6.882, 14.408], [5.626, 4.54, 5.226], [3.855, 8.33, 7.54], [4.02, 8.399, 5.911], [4.667, 7.1, 5.174], [5.421, 1.825, 5.487], [1.115, 1.322, 7.667], [5.097, 9.527, 9.864], [2.792, 3.655, 7.502], [5.012, 0.698, 7.837], [2.661, 8.774, 8.563], [3.067, 4.83, 5.106], [1.201, 8.804, 11.938], [8.626, 5.834, 8.802], [9.956, 8.126, 14.621], [5.596, 3.087, 20.004], [2.24, 2.007, 23.892], [4.498, 3.192, 13.745], [4.022, 9.843, 19.733], [5.516, 8.424, 19.272], [7.49, 8.404, 23.465], [2.238, 5.818, 22.37], [0.489, 8.405, 23.468], [0.49, 3.154, 23.467], [7.49, 6.931, 22.077], [9.355, 6.152, 16.406], [0.489, 9.656, 21.883], [1.7, 6.717, 16.49], [0.49, 1.683, 22.078], [5.74, 7.259, 23.891], [0.49, 4.406, 21.885], [0.67, 4.733, 16.203], [9.237, 9.698, 23.839], [2.117, 9.524, 14.537], [2.163, 5.62, 20.267], [9.251, 7.527, 12.036], [9.238, 2.007, 23.891], [4.152, 3.318, 17.87], [3.99, 8.404, 23.469], [7.488, 1.682, 22.077], [5.673, 1.83, 18.326], [5.738, 5.818, 22.369], [0.479, 5.343, 18.261], [5.505, 1.894, 16.292], [3.798, 5.922, 18.378], [2.15, 3.081, 19.554], [2.239, 7.258, 23.894], [9.379, 0.06, 20.171], [5.738, 0.569, 22.367], [9.239, 7.257, 23.893], [5.753, 0.436, 20.191], [2.602, 8.579, 19.112], [3.987, 4.404, 21.886], [0.692, 9.803, 19.613], [7.489, 9.655, 21.882], [1.989, 6.801, 18.574], [3.987, 9.654, 21.884], [2.549, 4.038, 15.801], [2.237, 9.699, 23.842], [2.238, 0.569, 22.368], [0.489, 6.932, 22.078], [9.239, 0.569, 22.366], [5.739, 2.008, 23.892], [5.738, 4.45, 23.844], [3.937, 0.604, 18.209], [7.42, 5.794, 18.428], [7.489, 3.154, 23.468], [3.989, 1.682, 22.079], [0.195, 7.878, 19.121], [3.989, 6.931, 22.081], [7.487, 4.405, 21.884], [2.236, 4.449, 23.844], [7.429, 4.125, 19.722], [9.239, 5.818, 22.369], [5.641, 6.683, 18.309], [9.26, 5.587, 20.226], [9.159, 3.039, 19.897], [4.73, 3.604, 15.807], [3.895, 4.261, 19.72], [9.238, 4.447, 23.841], [2.275, 0.329, 20.335], [8.228, 7.828, 15.75], [5.74, 9.7, 23.841], [0.346, 3.971, 19.822], [9.283, 6.588, 18.398], [3.989, 3.154, 23.469], [6.028, 4.597, 12.177], [9.918, 3.621, 14.861], [7.188, 3.176, 17.996], [7.908, 9.637, 14.827], [7.53, 9.709, 19.421], [10.497, 0.524, 13.787], [7.13, 6.402, 12.05], [8.168, 2.108, 16.068], [2.184, 0.676, 12.366], [2.298, 3.501, 13.2], [0.191, 7.334, 10.647], [5.365, 5.487, 16.291], [2.151, 1.864, 17.403], [8.401, 8.306, 17.731], [8.362, 3.025, 10.677], [9.122, 9.532, 13.203], [1.91, 7.485, 14.487], [7.235, 0.488, 17.943], [6.758, 2.083, 12.556], [2.132, 1.618, 14.931], [0.725, 5.508, 14.03], [0.378, 3.065, 17.339]]}, "structure_after_r2SCAN": {"cell_angstrom": [10.5, 10.5, 29.0], "elements": "O O O O O Si O Si O O O O Si O Si O Si O Si O O O O Si O Si Si Si O Si O O O Si O Si Si O Si Si O O Si O O Si O Si O O O O O O O Si Si O O O O Si O O O O O O Si O O Si O O O O Hf O Hf Hf Hf Hf O O O O O O O Hf O O O O O O Hf O Hf Hf O O O O O O Hf O O O O Hf O Hf O O O Hf O Hf O O O O Hf O O O O O Hf Hf Hf O O Hf Hf O O Hf O Hf Hf Hf O O O O Ce O Ce Sr O Sr Ce O Ce O O Ce Ce O O O O O", "tags": "1110100010101001100111111110100100011111110100100011001110100000010000101121112222212122212111212212111121221121212122222211221222121111121121121111111111111111111111", "positions_angstrom": [[6.198, 1.48, 9.981], [2.522, 7.329, 9.408], [5.591, 5.515, 19.978], [7.817, 4.798, 7.872], [10.471, 3.75, 12.118], [1.522, 1.25, 6.122], [5.402, 3.393, 7.615], [4.64, 0.647, 6.253], [6.484, 8.596, 11.937], [2.52, 8.545, 5.302], [2.227, 5.87, 11.432], [1.077, 5.396, 6.602], [5.918, 0.158, 9.063], [9.558, 6.74, 7.834], [8.636, 4.002, 6.716], [9.36, 0.955, 8.745], [3.358, 6.231, 10.367], [3.071, 0.876, 6.008], [10.462, 2.067, 8.475], [3.915, 4.868, 9.605], [0.781, 0.151, 17.718], [7.707, 6.638, 9.79], [3.82, 9.27, 11.99], [9.877, 4.572, 13.475], [6.647, 3.73, 14.588], [1.482, 0.524, 13.863], [5.08, 8.649, 11.202], [1.106, 8.886, 6.019], [4.08, 7.146, 14.402], [4.436, 5.568, 5.62], [0.708, 10.421, 5.559], [0.43, 2.775, 9.832], [4.964, 9.688, 5.619], [10.241, 6.297, 6.414], [1.336, 2.779, 5.516], [7.384, 1.786, 11.046], [6.027, 3.391, 13.161], [7.342, 9.967, 8.702], [2.406, 9.835, 11.438], [8.719, 10.225, 9.534], [4.695, 7.06, 10.861], [9.75, 5.075, 9.819], [2.011, 4.146, 6.148], [9.721, 9.028, 9.756], [1.316, 8.785, 7.646], [4.153, 4.334, 8.1], [8.296, 0.4, 11.02], [5.995, 3.208, 6.091], [0.04, 7.7, 5.636], [4.352, 5.691, 7.241], [8.547, 5.136, 12.847], [6.03, 7.811, 16.387], [7.597, 3.036, 5.985], [9.241, 5.176, 5.747], [2.478, 9.89, 9.755], [9.831, 3.652, 10.652], [5.451, 6.842, 15.193], [9.753, 3.099, 7.457], [6.819, 6.864, 14.252], [5.626, 4.54, 5.226], [3.855, 8.33, 7.54], [4.02, 8.399, 5.911], [4.667, 7.1, 5.174], [5.421, 1.825, 5.487], [1.115, 1.322, 7.667], [5.101, 9.494, 9.812], [2.792, 3.655, 7.502], [5.012, 0.698, 7.837], [2.661, 8.774, 8.563], [3.067, 4.83, 5.106], [1.257, 8.757, 11.867], [8.626, 5.834, 8.802], [9.899, 8.157, 14.5], [5.545, 2.989, 19.79], [2.194, 1.895, 23.692], [4.482, 3.115, 13.574], [3.979, 9.75, 19.548], [5.469, 8.341, 19.09], [7.444, 8.292, 23.265], [2.192, 5.706, 22.169], [0.444, 8.293, 23.267], [0.444, 3.042, 23.267], [7.444, 6.819, 21.877], [9.33, 6.143, 16.225], [0.443, 9.544, 21.682], [1.655, 6.718, 16.342], [0.444, 1.571, 21.877], [5.695, 7.147, 23.691], [0.444, 4.294, 21.684], [0.656, 4.678, 16.05], [9.192, 9.586, 23.638], [1.966, 9.579, 14.42], [2.113, 5.511, 20.078], [9.239, 7.504, 11.964], [9.193, 1.895, 23.69], [4.074, 3.238, 17.656], [3.944, 8.292, 23.268], [7.443, 1.57, 21.876], [5.618, 1.738, 18.108], [5.693, 5.706, 22.169], [0.449, 5.273, 18.072], [5.44, 1.843, 16.057], [3.75, 5.835, 18.201], [2.109, 2.984, 19.371], [2.193, 7.146, 23.693], [9.343, -0.025, 19.977], [5.693, 0.457, 22.166], [9.194, 7.145, 23.692], [5.697, 0.355, 19.979], [2.557, 8.51, 18.894], [3.942, 4.292, 21.686], [0.646, 9.7, 19.435], [7.443, 9.543, 21.681], [1.958, 6.719, 18.445], [3.942, 9.542, 21.684], [2.535, 4.128, 15.534], [2.191, 9.587, 23.641], [2.193, 0.457, 22.167], [0.444, 6.82, 21.878], [9.194, 0.457, 22.166], [5.693, 1.896, 23.692], [5.693, 4.338, 23.643], [3.91, 0.488, 17.989], [7.389, 5.752, 18.247], [7.443, 3.042, 23.267], [3.944, 1.57, 21.878], [0.159, 7.768, 18.999], [3.943, 6.819, 21.881], [7.441, 4.293, 21.684], [2.19, 4.337, 23.644], [7.382, 4.043, 19.515], [9.194, 5.706, 22.168], [5.592, 6.602, 18.153], [9.224, 5.474, 20.026], [9.109, 2.949, 19.634], [4.681, 3.587, 15.657], [3.85, 4.163, 19.536], [9.193, 4.335, 23.64], [2.227, 0.248, 20.11], [8.186, 7.812, 15.668], [5.694, 9.588, 23.64], [0.298, 3.878, 19.636], [9.262, 6.506, 18.238], [3.944, 3.042, 23.268], [5.995, 4.535, 11.999], [9.842, 3.613, 14.75], [7.085, 3.152, 17.76], [7.837, 9.652, 14.768], [7.48, 9.659, 19.257], [10.375, 0.592, 13.619], [7.072, 6.374, 11.979], [8.075, 2.037, 15.888], [2.09, 0.706, 12.253], [2.299, 3.549, 13.069], [0.21, 7.295, 10.665], [5.292, 5.502, 16.118], [2.105, 1.724, 17.298], [8.395, 8.256, 17.607], [8.357, 3.002, 10.567], [8.999, 9.545, 13.139], [1.848, 7.514, 14.417], [7.179, 0.441, 17.736], [6.818, 2.064, 12.512], [2.04, 1.675, 14.786], [0.634, 5.543, 13.88], [0.403, 3.007, 17.152]]}, "run_times": ["melt and quench of 2 cells with the learned potential PET-MAD, 64 runs (166 atoms): 2,033 to 5,588 s each on 4 vCPUs (AMD EPYC, Intel Xeon).", "r²SCAN relaxation, 128 runs (166 atoms): 487 to 14,001 s each on 16 vCPUs (AMD EPYC, Intel Xeon).", "HSE06 single point, 4 runs (166 atoms): 531 to 1,068 s each on 16 vCPUs (AMD EPYC, Intel Xeon)."]}